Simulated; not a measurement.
{"formula": "La3Ni2Ir7", "space_group": "R-3m", "property": "optical response and colour of a metal", "method": {"name": "r²SCAN", "program": "dft", "known_error": "In our tests on 21 metals, its reflectance near 633 nm missed the measured one by 4 percentage points in the median, but by 19 to 28 in copper, TiN and AuAl₂, and in an earlier test by 38 in VN."}, "notes": ["The spectrum is that of independent particles, without local fields or spin–orbit coupling. The free electrons' damping isn't calculated, but taken as 0.1 eV. The transitions between bands are smeared by 0.1 eV, and their lifetimes, which would smooth peaks and dips, are left out.", "A reflectance is a flat surface's at normal incidence, and the colour is that of its mirror reflection in daylight. They and ε are means over polarisations. The film is free-standing and has that mean ε, and the sunlight is AM1.5G. The sphere is far smaller than the wavelength, and a value for a range is a mean over photon energy.", "r²SCAN misplaces the f levels of La, so the transitions from or to them are unreliable.", "The lowest plasmon is taken as the first energy at which ε₁ rises through zero with an ε₂ under 2, or under 5 if that zero is sharp."], "values": {"unscreened_plasma_energy_of_free_electrons_eV": 2.93, "least_unscreened_plasma_energy_over_polarisations_eV": 2.85, "polarisation_of_plasmon_and_onset": "none, as they are those of the mean ε", "lowest_plasmon_eV": null, "interband_onset_eV": null, "reflectance_percent": {"450 nm": 58, "550 nm": 64, "633 nm": 67, "650 nm": 67}, "permittivity_at_633_nm": {"ε1": -9.7, "ε2": 33}, "interband_ε2": {"0.5 eV": 67, "0.75 eV": 58, "1 eV": 60, "1.25 eV": 53, "1.5 eV": 46, "2 eV": 31, "3 eV": 17, "5 eV": 8.2}, "plasmonic_quality_−ε1/ε2_at_633_nm": 0.29, "colour_CIELAB": {"L*": 84, "a*": 1, "b*": 6, "C*": 6}, "sunlight_absorbed_by_an_opaque_piece_percent": 35, "daylight_through_a_10_nm_film_percent": 16, "width_of_hyperbolic_range_eV": 0.0, "absorption_of_a_small_sphere_in_water_um2_per_um3": {"400 to 700 nm": 12, "700 to 1350 nm": 2.9}, "mean_interband_ε2_from_800_to_2500_nm": 56}, "structure": {"cell": {"a": 5.349, "c": 25.681}, "sites": [["La", "3a", 0, 0, 0], ["La", "6c", 0, 0, 0.14], ["Ni", "6c", 0, 0, 0.333], ["Ir", "3b", 0, 0, 0.5], ["Ir", "18h", 0.1664, 0.8336, 0.2554]], "relaxed_in": "r²SCAN", "starting_structure": "a calculated one from the Alexandria database"}, "ground_state": {"method": "r²SCAN", "program": "dft", "energy_above_hull_meV_per_atom": 4, "magnetic_order": "none"}, "notes_on_the_results": {"notes": ["The free electrons' plasma energy is 2.93 eV (3.0 across c and 2.8 along c). The mean ε₁ first rises through zero at 0.56 eV, but with an ε₂ of 65 that is too damped to count as a plasmon. The mean ε has no plasmon up to 24 eV.", "The mean ε₂ of the transitions between bands is already over 1 at 0.3 eV, the lowest energy that is looked at, so no onset is given.", "At 633 nm, depending on the polarisation, it reflects 64% across c and 73% along c, a contrast of 9 points.", "The absorption of a small sphere of it in water has no strong, clear peak between 0.5 and 5 eV, but rises to 65 μm² per μm³ by 5 eV. The sphere's plasmon needs ε₁ near −3.5 and a small ε₂.", "From 1.38 eV to 1.46 eV, ε₁ is negative for one polarisation and positive for another. But to count as hyperbolic it has to be larger in size than ε₂ in both, and no such range is 0.05 eV wide. Within that stretch it comes nearest at 1.41 eV, where ε is −1.5 + 48i across c and 1.7 + 53i along c."]}, "run_times": {"this_property": ["r²SCAN single point with independent-particle optics (12 atoms, 256 k-points, 240 bands, k·p interpolation between the k-points): 3.3 min on 4 vCPUs (AMD EPYC)."]}}